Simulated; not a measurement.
{"material": "PdTl2", "space_group": "I4/mcm (140)", "method": "Plane-wave PAW DFT in our DFT code, on a perfect, fully ordered crystal, which may really be disordered, or stable only at another pressure or temperature. The main method, r²SCAN, relaxed it at 0 K within its space group, and searched its primitive cell for a lower electronic or magnetic state. Its Fermi surface is in r²SCAN, PBEsol, LAK (the meta-GGA of Lebeda, Aschebrock and Kümmel), HSE06 and r²SCAN with spin–orbit coupling, all from that structure and any moments, with no further search. Spin–orbit coupling is left out unless it's named. The interpolated bands were cut into sheets at a row of energies, for a thermal mean at 295 K, and Chambers's formula was summed over the electrons' semiclassical orbits on them, without magnetic breakdown. Except in any section on phonons, the scattering isn't calculated. Every state is assumed to have either the same mean free path λ or the same relaxation time, whose size then cancels from the weak-field Hall coefficient. In r²SCAN, PBEsol, LAK, HSE06 and r²SCAN with spin–orbit coupling the sheets are the program's coarser ones, since the run with the usual ones failed. The Hall tensors for assumed scattering in r²SCAN, PBEsol, LAK, HSE06 and r²SCAN with spin–orbit coupling, at 295 K, and any bands' parts of them, come instead from further runs, in which our own code summed the weak-field limit of Chambers's formula over the sheets' triangles, with no orbits. Those sheets were cut at the usual accuracy, though in PBEsol, LAK and r²SCAN with spin–orbit coupling without the program's optional refinement.", "definitions": "The Hall tensor R is that of E = (R B) × J, and is negative for electrons. Its mean is a third of its trace. The Hall density is 1/|eR|, from that mean, and counts the carriers only for a single round pocket. ρλ is the resistivity times an equal path, and its mean is that of the mean conductivity. The Hall mobility is the size of the mean R over the mean resistivity, so in an anisotropic metal it mixes directions. It's left out where the anisotropy is extreme, or puts it above the mobility for every choice of axes. The ballistic conductance is per area of the named plane. x lies along a, y in the plane of a and b, and z at right angles to both.", "tests": "Our tests, as shares of a Hall tensor's largest component (or of 0.5e-10 m³/C, if that is more), for assumed scattering: in the main method, finer meshes and sheets moved about 4,000 metals' tensors at 0 K by a median 0.3%, about one in 100 by over 10%, and the worst by 56%. Our own sum over the triangles stands in for the orbits where the usual sheets failed, where ρλ differs over tenfold between directions, or where the tensors at 0 and 295 K lie very far apart. In PBEsol, VASP with BoltzTraP2 repeated 131 cells of up to 8 atoms within a median 2.5% for equal paths and 5% for equal times, though a tenth were over about 20% off, and the worst 73%. The finer settings moved the mean transverse magnetoresistance at 100 T nm by a median 0.3% of itself and up to 20%, where it's over 0.001%. HSE06's k-mesh is twice as coarse as the others', and neither it nor the phonons' meshes were tested.", "lab_check": "Our Hall coefficients missed their lab check, which was fixed beforehand for equal paths. In 15 nonmagnetic compounds at room temperature, two of them silicides and none an aluminide, the main method's differed from the measured ones by a median 59%, with one sign wrong, and 5 of 14 elements' signs were wrong too. For equal times the compounds' differed by 57%, with no sign wrong. With the phonons' own scattering they differed by 39%, with no sign wrong, in the 14 that gave a value. Most of the measurements are of films or were read off figures, and three doubtful ones were left out. Other studies of three of our worst misses, which we looked for only afterwards, differ from those used by up to tenfold and lie nearer to ours, so these figures may overstate our errors up to twofold.", "series": ["The Pd–Tl system: Hall coefficients", "Crystals in I4/mcm with 4 Tl and 2 X in the primitive cell: Hall coefficients"], "doubts": ["Some of these results are doubtful; see the notes after them."], "with_the_phonons'_scattering": "Its phonons weren't calculated, so its stability is unchecked too.", "Hall_coefficient_at_295_K_for_assumed_scattering_1e-10_m3_C": {"r²SCAN": {"equal_mean_free_paths": {"field along a": -1.19, "field along c": -1.59, "mean": -1.32}, "equal_relaxation_times": {"field along a": 0.825, "field along c": -0.83, "mean": 0.273}}, "PBEsol": {"equal_mean_free_paths": {"field along a": -0.835, "field along c": -1.72, "mean": -1.13}, "equal_relaxation_times": {"field along a": 1.17, "field along c": -0.994, "mean": 0.449}}, "LAK": {"equal_mean_free_paths": {"field along a": -1.54, "field along c": -1.78, "mean": -1.62}, "equal_relaxation_times": {"field along a": 0.249, "field along c": -0.905, "mean": -0.136}}, "HSE06": {"equal_mean_free_paths": {"field along a": -1.12, "field along c": -1.52, "mean": -1.25}, "equal_relaxation_times": {"field along a": 0.726, "field along c": -1.18, "mean": 0.091}}, "r²SCAN with spin–orbit coupling": {"equal_mean_free_paths": {"field along a": -1.48, "field along c": -1.66, "mean": -1.54}, "equal_relaxation_times": {"field along a": 1.71, "field along c": -0.67, "mean": 0.916}}}, "its_mean_for_equal_paths": {"sign": "All 5 methods with a value have it negative, though they share that assumption.", "range_across_methods_1e-10_m3_C": 0.49, "as_percent_of_their_mean_size": 36.0, "equal_times_give_the_opposite_sign_in": ["r²SCAN", "PBEsol", "HSE06", "r²SCAN with spin–orbit coupling"]}, "from_that_mean": {"LAK": {"sign": "as of electrons", "Hall_density_1e22_per_cm3": 3.86, "Hall_density_per_atom": 0.869, "Hall_mobility_for_each_nm_of_path_cm2_V_s": 1.06}}, "by_band_in_r²SCAN_for_equal_paths": {"about": "The bands near the Fermi level, upwards in energy, but for those with next to no part. Two that a screw axis sticks together on a face of the zone count as one.", "bands": [{"percent_of_the_conductivity": 5.3, "part_of_the_mean_Hall_coefficient_1e-10_m3_C": 0.87}, {"percent_of_the_conductivity": 37.9, "part_of_the_mean_Hall_coefficient_1e-10_m3_C": 3.89}, {"percent_of_the_conductivity": 56.8, "part_of_the_mean_Hall_coefficient_1e-10_m3_C": -6.08}]}, "magnetoresistance": {"about": "The rise of the resistivity in a field, in % and to no finer than 0.001, for equal paths. It depends only on the field times the path. A mean is over fields and currents along x, y and z. These values have no lab check.", "transverse_mean": {"r²SCAN": {"100 T nm": 3.0, "1000 T nm": 87.0}, "PBEsol": {"100 T nm": 3.0, "1000 T nm": 86.0}, "LAK": {"100 T nm": 3.0, "1000 T nm": 87.0}, "HSE06": {"100 T nm": 2.9, "1000 T nm": 87.0}, "r²SCAN with spin–orbit coupling": {"100 T nm": 2.6, "1000 T nm": 84.0}}, "longitudinal_mean": {"r²SCAN": {"100 T nm": 1.4, "1000 T nm": 27.0}, "PBEsol": {"100 T nm": 1.4, "1000 T nm": 27.0}, "LAK": {"100 T nm": 1.4, "1000 T nm": 28.0}, "HSE06": {"100 T nm": 1.4, "1000 T nm": 28.0}, "r²SCAN with spin–orbit coupling": {"100 T nm": 1.2, "1000 T nm": 24.0}}, "in_r²SCAN_at_100_T_nm": {"field along x": {"current along x": 1.3, "current along y": 2.3, "current along z": 3.7}, "field along y": {"current along x": 2.3, "current along y": 1.3, "current along z": 3.7}, "field along z": {"current along x": 2.9, "current along y": 2.9, "current along z": 1.8}}}, "Fermi_surface": {"r²SCAN": {"rho_lambda_1e-16_ohm_m2": {"along a": 14.0, "along c": 18.0, "mean": 15.1}, "mean_speed_1e5_m_s": 8.11, "ballistic_conductance_1e15_S_m2": {"(001)": 0.453, "(100)": 0.521, "(110)": 0.501, "(101)": 0.473, "(111)": 0.498}}, "PBEsol": {"rho_lambda_1e-16_ohm_m2": {"along a": 14.0, "along c": 18.6, "mean": 15.2}, "mean_speed_1e5_m_s": 7.81, "ballistic_conductance_1e15_S_m2": {"(001)": 0.444, "(100)": 0.521, "(110)": 0.503, "(101)": 0.468, "(111)": 0.493}}, "LAK": {"rho_lambda_1e-16_ohm_m2": {"along a": 14.2, "along c": 17.8, "mean": 15.2}, "mean_speed_1e5_m_s": 8.04, "ballistic_conductance_1e15_S_m2": {"(001)": 0.453, "(100)": 0.514, "(110)": 0.496, "(101)": 0.472, "(111)": 0.496}}, "HSE06": {"rho_lambda_1e-16_ohm_m2": {"along a": 13.7, "along c": 17.5, "mean": 14.8}, "mean_speed_1e5_m_s": 9.5, "ballistic_conductance_1e15_S_m2": {"(001)": 0.467, "(100)": 0.532, "(110)": 0.515, "(101)": 0.484, "(111)": 0.51}}, "r²SCAN with spin–orbit coupling": {"rho_lambda_1e-16_ohm_m2": {"along a": 15.2, "along c": 18.7, "mean": 16.2}, "mean_speed_1e5_m_s": 7.18, "ballistic_conductance_1e15_S_m2": {"(001)": 0.431, "(100)": 0.482, "(110)": 0.465, "(101)": 0.444, "(111)": 0.466}}}, "at_0_K": {"Hall_coefficient_1e-10_m3_C": {"r²SCAN": {"equal_mean_free_paths": {"field along a": -1.51, "field along c": -1.63, "mean": -1.55}, "equal_relaxation_times": {"field along a": 0.782, "field along c": -0.907, "mean": 0.219}}}, "largest_change_of_a_component_with_finer_meshes_and_sheets_in_r²SCAN": {"equal_mean_free_paths": {"1e-10_m3_C": 0.005, "percent_of_the_largest_component": 0.3}, "equal_relaxation_times": {"1e-10_m3_C": 0.002, "percent_of_the_largest_component": 0.2}}}, "copper_calculated_likewise": {"Hall_coefficient_at_295_K_1e-10_m3_C": {"with_the_phonons'_scattering": {"r²SCAN": -0.399, "PBEsol": -0.389, "RPBE": -0.477}, "equal_mean_free_paths": {"r²SCAN": -0.357, "PBEsol": -0.358, "LAK": -0.35, "HSE06": -0.375}, "equal_relaxation_times": {"r²SCAN": -0.452, "PBEsol": -0.453, "LAK": -0.444, "HSE06": -0.472}}, "transverse_magnetoresistance_at_100_T_nm_percent": {"r²SCAN": 0.027, "PBEsol": 0.027, "LAK": 0.027, "HSE06": 0.028}}, "structure_in_r²SCAN": {"conventional_cell": {"lengths_A": [6.7937, 6.7937, 5.86], "angles_deg": [90.0, 90.0, 90.0]}, "primitive_vectors_A": [[-3.3969, 3.3969, 2.93], [3.3969, -3.3969, 2.93], [3.3969, 3.3969, -2.93]], "fractional_sites": [["Pd", 0.25, 0.25, 0.0], ["Pd", 0.75, 0.75, 0.0], ["Tl", 0.6665, 0.1665, 0.833], ["Tl", 0.3335, 0.8335, 0.167], ["Tl", 0.1665, 0.3335, 0.5], ["Tl", 0.8335, 0.6665, 0.5]]}, "notes_on_the_results": {"doubts": ["The mean Hall coefficient's sign depends on the scattering: r²SCAN's for equal paths is the opposite of that for equal times, and so may be wrong.", "In r²SCAN its bands' parts of the mean Hall coefficient for equal paths nearly cancel, so unequal scattering could change even its sign."]}, "run_times": ["r²SCAN relaxation of the crystal, with a search for lower electronic states, in our DFT code (6 atoms): 266 s on 32 vCPUs (Intel Xeon).", "r²SCAN Fermi sheets at 295 K, with their orbits in a magnetic field, in our DFT code, in which at least one calculation stopped for want of memory: 135 s on 16 vCPUs (Intel Xeon).", "r²SCAN Fermi sheets at 295 K, with their orbits in a magnetic field, in our DFT code (6 atoms): 134 s on 16 vCPUs (Intel Xeon).", "r²SCAN Fermi sheets at 0 K, with their orbits in a magnetic field, in our DFT code, 2 runs (6 atoms): 49 to 128 s each on 16 vCPUs (Intel Xeon).", "PBEsol Fermi sheets at 295 K, with their orbits in a magnetic field, in our DFT code, in which at least one calculation stopped for want of memory: 117 s on 16 vCPUs (Intel Xeon).", "PBEsol Fermi sheets at 295 K, with their orbits in a magnetic field, in our DFT code (6 atoms): 42 s on 16 vCPUs (Intel Xeon).", "LAK Fermi sheets at 295 K, with their orbits in a magnetic field, in our DFT code, in which at least one calculation stopped for want of memory: 105 s on 16 vCPUs (Intel Xeon).", "LAK Fermi sheets at 295 K, with their orbits in a magnetic field, in our DFT code (6 atoms): 55 s on 16 vCPUs (Intel Xeon).", "HSE06 Fermi sheets at 295 K, with their orbits in a magnetic field, in our DFT code, in which at least one calculation stopped for want of memory: 218 s on 16 vCPUs (Intel Xeon).", "HSE06 Fermi sheets at 295 K, with their orbits in a magnetic field, in our DFT code (6 atoms): 74 s on 16 vCPUs (Intel Xeon).", "r²SCAN with spin–orbit coupling Fermi sheets at 295 K, with their orbits in a magnetic field, in our DFT code, in which at least one calculation stopped for want of memory: 143 s on 16 vCPUs (AMD EPYC).", "r²SCAN with spin–orbit coupling Fermi sheets at 295 K, with their orbits in a magnetic field, in our DFT code (6 atoms): 69 s on 16 vCPUs (AMD EPYC).", "r²SCAN Fermi sheets at 295 K, for the sum over their triangles, in our DFT code (6 atoms): 208 s on 16 vCPUs (AMD EPYC).", "PBEsol Fermi sheets at 295 K, for the sum over their triangles, in our DFT code (6 atoms): 19 s on 16 vCPUs (AMD EPYC).", "LAK Fermi sheets at 295 K, for the sum over their triangles, in our DFT code (6 atoms): 41 s on 16 vCPUs (Intel Xeon).", "HSE06 Fermi sheets at 295 K, for the sum over their triangles, in our DFT code, 2 runs (6 atoms): 145 to 535 s each on 16 vCPUs (Intel Xeon).", "r²SCAN with spin–orbit coupling Fermi sheets at 295 K, for the sum over their triangles, in our DFT code (6 atoms): 52 s on 16 vCPUs (AMD EPYC)."]}